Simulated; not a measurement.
{"formula": "YAl7N8", "space_group": "Cm", "property": "core-level shift in X-ray photoemission", "of": {"line": "Al 2p", "reference": "aluminium, in space group 225"}, "method": {"name": "r²SCAN without spin–orbit coupling, with a core electron taken out of one atom in a supercell of 64 atoms, and the valence electrons relaxed (ΔSCF). Our own script subtracts the reference crystal's result", "program": "VASP 6.6.1, with our DFT code and pydefect 0.10.1 for a charged supercell's images", "known_error": "In our tests on 31 lines of mostly covalent crystals with a gap and no oxygen or halogen, it missed the measured shifts by 0.3 eV on average, usually too high, and by about 0.9 in diamond, AlN and ZnS, while in ionic oxides most shifts were about 1 eV too high."}, "notes": ["The hole leaves the supercell charged. The screening part includes a correction of +0.50 eV for its periodic images, with the electrons' permittivity of 4.6 to 4.7 that our DFT code gives in r²SCAN.", "Counted from the valence band's top, as the known error's measurements of such crystals are too, a shift tells as much of that top as of the atom's charge. Counted from the Fermi level, as most spectra are, the line would lie higher by up to that top's real distance from the conduction band. The top is r²SCAN's, whose error differs between kinds of state, so a small shift between two crystals with unlike tops may be the functional's.", "The sites of Al are numbered as the structure lists them, and a value without a site is the mean over its atoms.", "A positive shift is a higher binding energy than the reference's. The initial-state part is from the level's depth in the ground state, and the screening part is positive where the hole is screened less well than in the reference. Satellites, vibrations and surfaces are left out.", "The level's depth is from the crystal's own cell, and the screening part from two runs of the supercell with the same settings, with the hole and without. There the hole's atom is a species of its own, and the others may have softer PAW files.", "The reference was calculated at its measured structure.", "The remaining notes are on the crystal's structure and ground state.", "The gap in r²SCAN is typically 20 to 30% too narrow, by our tests."], "values": {"binding_energy_from_the_valence_band_top_eV": 71.81, "binding_energy_shift_eV": -0.89, "initial_state_part_eV": -2.64, "screening_part_eV": 1.74, "binding_energy_from_the_valence_band_top_by_site_eV": {"Al1": 71.98, "Al2": 71.94, "Al3": 71.85, "Al4": 71.61, "Al5": 71.83}, "binding_energy_shift_by_site_eV": {"Al1": -0.72, "Al2": -0.76, "Al3": -0.85, "Al4": -1.09, "Al5": -0.87}, "initial_state_part_by_site_eV": {"Al1": -2.47, "Al2": -2.49, "Al3": -2.61, "Al4": -2.84, "Al5": -2.6}, "screening_part_by_site_eV": {"Al1": 1.75, "Al2": 1.73, "Al3": 1.76, "Al4": 1.75, "Al5": 1.73}, "counted_from": "the valence band's top", "reference_counted_from": "the Fermi level"}, "structure": {"cell": {"a": 10.182, "b": 6.377, "c": 7.505, "beta": 132.21}, "sites": [["Y", "2a", 0, 0, 0], ["Al", "2a", 0.0957, 0, 0.6747], ["Al", "2a", 0.5066, 0, 0.017], ["Al", "2a", 0.5782, 0, 0.6701], ["Al", "4b", 0.2526, 0.2555, 0.5069], ["Al", "4b", 0.3453, 0.2474, 0.1841], ["N", "2a", 0.219, 0, 0.0078], ["N", "2a", 0.285, 0, 0.6752], ["N", "2a", 0.7011, 0, 0.0124], ["N", "2a", 0.7467, 0, 0.6391], ["N", "4b", 0.0348, 0.2706, 0.1953], ["N", "4b", 0.4445, 0.2547, 0.5126]], "relaxed_in": "r²SCAN", "starting_structure": "an ordered model of a disordered alloy, made by putting other elements into a structure from the Materials Project or the Crystallography Open Database and relaxing it with the learned potential PET-OMat"}, "ground_state": {"method": "r²SCAN", "program": "our DFT code", "energy_above_hull_meV_per_atom": 152, "magnetic_order": "none"}, "run_times": {"this_property": ["Our DFT code, r²SCAN DFPT permittivity and Born charges with their ground state (16 atoms, 45 k-points, further k-points of its own for the field's response): 10 s on 16 vCPUs (AMD EPYC).", "pydefect, image-charge correction: 2 s on 4 vCPUs (Intel Xeon).", "Its runs, timed or not, include those on its reference."]}}